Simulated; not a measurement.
{"formula": "K2SrCdBiSb", "space_group": "Pmc2_1", "property": "Bader charges", "method": {"name": "r²SCAN+rVV10, with Bader's analysis of the density", "program": "our DFT code", "known_error": "In our tests on over 100 crystals, our DFT code's and VASP's mean charges of an element differed by 0.01 e in the median, and by about 0.3 e at most, in perchlorates, where our DFT code's match a calculation with all the electrons."}, "notes": ["A Bader charge is not an oxidation state: in a salt it's usually smaller, and in an alloy it also counts how the atoms share the space.", "Our own script averages the atoms' charges, and gives any maximum of the density on a bond between two like atoms of a non-metal or metalloid to those atoms.", "The values leave out spin–orbit coupling.", "The remaining notes are on the crystal's structure and ground state.", "The ground state's two gaps alone don't show whether spin–orbit coupling has inverted the bands.", "Without spin–orbit coupling, the gap in r²SCAN+rVV10 of a compound of Pb, Bi or Po can be far wider than the real one, as it is in PbTe and Bi₂Te₃.", "With spin–orbit coupling a gap in r²SCAN+rVV10 is usually too narrow, unless the bands are inverted, so it needn't be nearer the real one than the gap without."], "values": {"mean_charges_e": {"K": 0.72, "Sr": 1.39, "Cd": 0.1, "Bi": -1.5, "Sb": -1.43}, "mean_basin_volumes_Å3": {"K": 23.7, "Sr": 21.9, "Cd": 27.8, "Bi": 52.4, "Sb": 54.4}}, "structure": {"cell": {"a": 4.98, "b": 9.884, "c": 8.285}, "sites": [["K", "2a", 0, 0.1587, 0], ["K", "2b", 0.5, 0.0754, 0.3212], ["Sr", "2a", 0, 0.4545, 0.3492], ["Cd", "2b", 0.5, 0.3208, 0.6917], ["Bi", "2b", 0.5, 0.3866, 0.0641], ["Sb", "2a", 0, 0.1846, 0.5939]], "relaxed_in": "r²SCAN+rVV10", "starting_structure": "a calculated one from the Open Quantum Materials Database"}, "ground_state": {"method": "r²SCAN+rVV10", "program": "our DFT code", "energy_above_hull_meV_per_atom": 5, "magnetic_order": "none"}, "run_times": {"this_property": ["Our DFT code, r²SCAN+rVV10 single point with Bader charges (12 atoms, 108 k-points): 76 s on 4 vCPUs (Intel Xeon)."]}}